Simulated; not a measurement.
{"property": "hyperfine couplings of a paramagnetic defect, as ESR and ENDOR would see them", "host": "hexagonal La₂O₃", "formula": "La2O3", "defect": "Zr on a site of La next to an interstitial O", "symbol": "Zr_La–O_i", "charge": 0, "spin_S": "1/2", "method": "Every coupling is calculated by DFT, and not measured, in the plane-wave PAW program VASP 6.6.1 (a patched build), with the tensors as in Szász, Hornos, Marsman and Gali (Phys. Rev. B 88, 075202). Each is under its method's name: the screened hybrid HSE06; DD-PBE0, an unscreened hybrid with a share of 1/ε∞ = 0.225 of exact exchange (with ε∞ from r²SCAN in our DFT code); the meta-GGA r²SCAN; or the GGA PBEsol. With less exact exchange a trapped carrier tends to spread further. The cell has 120 sites, on r²SCAN's lattice from our DFT code, with the Γ point alone, a cutoff of 400 eV and the PAW files La_GW, O and Zr_sv_GW. The starting structure and the spin came from an earlier search over sites, shapes and spins, in r²SCAN and HSE06 in our DFT code. HSE06 relaxed it at that spin, aiming at forces under 0.05 eV/Å. Each method was then made self-consistent at that one structure and spin, from HSE06's orbitals. The contact term includes VASP's perturbative term for the core's polarisation at O, which VASP finds with a GGA's potential in every method. It leaves out the frozen core's polarisation at La and Zr. No quadrupole coupling is given for La, as the field gradient there depends too much on the PAW file or on spin–orbit coupling. The calculation is scalar-relativistic, with no spin–orbit coupling, and so has no g shift and no orbital term. It has no vibrations either. Nuclear spins, moments and abundances are from EasySpin's table, after Stone (IAEA INDC(NDS)-0658 and 0650).", "lab_check": "For nuclei other than transition-metal guests' own, the method passed its check against 73 measured couplings of 45 centres: HSE06's median error in a coupling's size was 7%, with 65 within 30%. DD-PBE0's was 7%, r²SCAN's 10% and PBEsol's 19%. HSE06's median error in 16 measured quadrupole couplings' sizes was 8%, and 58 of 71 centres had the point group of their source's model. Signs weren't checked, and many of the measured values were read from abstracts or from others' tables. Another 8 measured centres have no finished calculation.", "known_error": "In tests in HSE06 on a few centres, the largest coupling of the atom with the most spin changed by up to 7% in a cell twice as large (5 centres, in SiC, AlN, Si₃N₄ and HfO₂), by up to 3% with a higher cutoff and finer grids (9 centres), and by under 1% when relaxed further (10). In the first two of those tests, weaker couplings changed by up to 11% and 6%. All of those were at the Γ point. For five more centres in smaller cells of InGaZnO₄, In₂O₃ and ZnO, three of them at a mean-value point, the higher cutoff and finer grids changed none by over 4%. In narrower gaps the spin reaches further, and the errors are larger: for Se⁺ in Si, in PBEsol, 512 sites on a mesh changed the nearest Si's coupling by about 20%, and a weaker one by over a factor of two. Each PAW file was tested on a few small radicals or free ions, against all-electron X2C in PySCF in the same functional, with the coupling's operator by our own code. Each isotope below has VASP's error in a for the worst test with s-like spin, and for the worst with pure p or d spin, whose a comes from polarisation alone, where there was such a test. Those errors are percentages of the all-electron HSE06 value, and a positive one lies on the side away from zero. With p or d spin, much of r²SCAN's and PBEsol's difference from HSE06 in a is this error in the core's treatment, so b and the atoms' spins compare the functionals more fairly. The field gradients weren't tested in that way. Quadrupole couplings of B, Zn, Ga, Ge and In may be somewhat off. Searching 61 defects again, with three times the random moves, found a lower state at 7 of their 183 stable charges (4%).", "definitions": "Couplings are for H = S·A·I, with the state's whole spin S, and include the sign of the isotope's magnetic moment. The isotropic part a is the contact term. The axial part b is half of the dipolar principal value of largest size, so an axial tensor has a + 2b along its axis and a − b across it. At g = 2, 28.0 MHz splits a line by 1 mT. Vzz is the electric field gradient's principal value of largest size, and η is |Vxx − Vyy|/|Vzz|. In the methods other than HSE06, b and Vzz are from the principal values whose axes lie nearest to HSE06's. An atom's spin is the net spin, in electrons, of all the space that is nearer to it than to any other atom, so a vacancy's is shared among its neighbours. The parts by angular momentum are those within its PAW sphere, which misses much of a diffuse orbital and can take in some of a neighbour's. Places are in Å from the defect's middle. They and the axes are in the Cartesian frame of the primitive cell below. A small v is a vacancy.", "notes": ["In the search this charge was never the lowest, at any Fermi level in the gap, so it would be seen only out of equilibrium, as after light or irradiation.", "A small a of Zr is rough, and wasn't used in finding the point group. The couplings were calculated with VASP's fine grid doubled. "], "structure_in_HSE06": {"in_words": "One Zr lies 0.41 Å from a 7-fold site of La, with 5 O at 2.01 to 2.13 Å. One O lies between the sites, with 1 Zr at 2.02 Å, 2 O at 2.12 to 2.53 Å and 2 La at 2.47 Å. Those two atoms are 2.02 Å apart.", "atoms_as_element_x_y_z_spin": ["Zr 0.28 0.16 -0.96 0.00", "O -0.28 -0.16 0.96 0.46", "O 2.01 1.16 -1.13 0.00", "O -1.45 1.19 -1.26 0.00", "O 0.31 -1.86 -1.26 0.00", "O -2.11 -1.22 0.92 0.50", "O 0.30 0.17 -3.09 0.00", "La 0.32 -2.02 2.46 -0.01", "La -1.59 1.29 2.47 -0.01", "O 0.39 0.23 3.37 0.01", "O 2.58 -1.12 0.99 0.01", "O 0.32 2.81 0.97 0.01", "La 2.28 1.30 2.50 0.00", "La -1.69 1.31 -3.74 0.00", "La 0.31 -2.12 -3.74 0.00", "La 2.28 1.30 -3.73 0.00", "La -3.63 0.15 -0.58 0.00", "La -1.68 -3.23 -0.58 0.00"]}, "spin_on_all_atoms_by_element": {"HSE06": {"La": -0.01, "O": 1.01, "Zr": 0.0}, "DD-PBE0": {"La": -0.01, "O": 1.0, "Zr": 0.0}, "r²SCAN": {"La": 0.0, "O": 1.0, "Zr": 0.0}, "PBEsol": {"La": 0.01, "O": 0.99, "Zr": 0.0}}, "isotopes": {"¹⁷O": {"I": "5/2", "γ/2π_MHz/T": -5.774, "Q_barn": -0.0256, "natural_abundance_percent": 0.038, "tests_on_radicals": {"with s-like spin": {"all_electron_a_in_HSE06_MHz": -275, "VASP's_error_percent": {"HSE06": 3, "r²SCAN": 15, "PBEsol": 6}}, "with pure p spin": {"all_electron_a_in_HSE06_MHz": -58.8, "VASP's_error_percent": {"HSE06": 5, "r²SCAN": 69, "PBEsol": 19}}, "VASP's_error_in_b_in_HSE06_percent": 2}}, "⁹¹Zr": {"I": "5/2", "γ/2π_MHz/T": -3.975, "Q_barn": -0.176, "natural_abundance_percent": 11.22, "tests_on_radicals": {"with pure d spin": {"all_electron_a_in_HSE06_MHz": 241, "VASP's_error_percent": {"HSE06": 16, "r²SCAN": 58}}, "with s-like spin": {"all_electron_a_in_HSE06_MHz": -255, "VASP's_error_percent": {"HSE06": -12, "r²SCAN": -9, "PBEsol": -10}}, "VASP's_error_in_b_in_HSE06_percent": 0}}, "¹³⁹La": {"I": "7/2", "γ/2π_MHz/T": 6.061, "Q_barn": 0.2, "natural_abundance_percent": 99.91, "tests_on_radicals": {"with pure d spin": "none", "with s-like spin": {"all_electron_a_in_HSE06_MHz": 2920, "VASP's_error_percent": {"HSE06": -8, "r²SCAN": -11, "PBEsol": -17}}, "VASP's_error_in_b_in_HSE06_percent": -2}}}, "about_the_shells": "No symmetry was imposed on the runs. The approximate point group has those of the crystal's operations that keep the nearby atoms within 0.07 Å (0.2 Å in a flexible network, if its bonds match), and the main spins and their couplings within 15%, in HSE06 or on a mesh if one was run. Spins and tensors are averaged over it, since the supercell and its k-point often have less symmetry than the defect. Where they split like nuclei by more than that, the group found is too low. A shell is the nuclei of one element that lie about as far from the defect's middle and whose principal values match within about 5% of the largest, by symmetry or by chance. Its values are their mean, and its place, neighbours and axis are those of one of them. Only the defect's own atoms, those with the most spin and the most strongly coupled are given, and none that lies nearly as close to the defect's image in the next cell. The values are for one frozen structure, whose spin can be gathered on fewer atoms than ESR finds. A real centre that hops or tunnels between like distortions shows their average, and one on another of the host's sites may differ.", "approximate_point_group": "Cs", "shells": [{"nucleus": "¹⁷O", "count": 1, "role": "the defect's own", "place_Å": "-0.28 -0.16 0.96", "from_the_nearest_atom_with_the_most_spin_Å": 2.12, "neighbours": "1 Zr at 2.02 Å, 1 O at 2.12 Å and 2 La at 2.47 Å", "spin_on_each_atom": {"HSE06": 0.458, "DD-PBE0": 0.457, "r²SCAN": 0.449, "PBEsol": 0.427}, "spin_in_its_sphere_in_HSE06": {"s": 0.013, "p": 0.385}, "isotropic_a_MHz": {"HSE06": -80.1, "DD-PBE0": -77.0, "r²SCAN": -98.9, "PBEsol": -54.8}, "core's_part_of_a_in_HSE06_MHz": 62.5, "axial_b_MHz": {"HSE06": -72.4, "DD-PBE0": -72.1, "r²SCAN": -70.7, "PBEsol": -65.0}, "principal_values_in_HSE06_MHz": [-225, -8.19, -7.11], "axis_of_b_in_HSE06": "0.86 0.50 0.13", "quadrupole_coupling_eQVzz/h_MHz": {"HSE06": -7.76, "DD-PBE0": -7.77, "r²SCAN": -7.57, "PBEsol": -7.12}, "η_in_HSE06": 0.07}, {"nucleus": "⁹¹Zr", "count": 1, "role": "the defect's own", "place_Å": "0.28 0.16 -0.96", "from_the_nearest_atom_with_the_most_spin_Å": 3.33, "neighbours": "5 O at 2.01 to 2.13 Å", "spin_on_each_atom": {"HSE06": 0.0, "DD-PBE0": 0.0, "r²SCAN": 0.0, "PBEsol": 0.004}, "spin_in_its_sphere_in_HSE06": {"p": 0.001, "d": -0.003}, "isotropic_a_MHz": {"HSE06": 3.3, "DD-PBE0": 2.86, "r²SCAN": 2.5, "PBEsol": 1.79}, "axial_b_MHz": {"HSE06": -2.24, "DD-PBE0": -2.27, "r²SCAN": -2.33, "PBEsol": -2.54}, "principal_values_in_HSE06_MHz": [5.59, 5.49, -1.19], "axis_of_b_in_HSE06": "0.55 0.32 0.77", "quadrupole_coupling_eQVzz/h_MHz": {"HSE06": 56.4, "DD-PBE0": 56.3, "r²SCAN": 55.8, "PBEsol": 54.5}, "η_in_HSE06": 0.15}, {"nucleus": "¹⁷O", "count": 1, "role": "the one with the most spin in HSE06", "place_Å": "-2.11 -1.22 0.92", "neighbours": "1 O at 2.12 Å and 5 La at 2.42 to 2.99 Å", "spin_on_each_atom": {"HSE06": 0.499, "DD-PBE0": 0.496, "r²SCAN": 0.477, "PBEsol": 0.444}, "spin_in_its_sphere_in_HSE06": {"s": 0.016, "p": 0.422}, "isotropic_a_MHz": {"HSE06": -104, "DD-PBE0": -100, "r²SCAN": -121, "PBEsol": -77.0}, "core's_part_of_a_in_HSE06_MHz": 67.9, "axial_b_MHz": {"HSE06": -77.6, "DD-PBE0": -77.0, "r²SCAN": -73.9, "PBEsol": -66.1}, "principal_values_in_HSE06_MHz": [-259, -26.1, -26.1], "axis_of_b_in_HSE06": "0.87 0.50 -0.03", "quadrupole_coupling_eQVzz/h_MHz": {"HSE06": -7.96, "DD-PBE0": -7.88, "r²SCAN": -7.39, "PBEsol": -6.62}, "η_in_HSE06": 0.12}, {"nucleus": "¹³⁹La", "count": 1, "place_Å": "-3.69 -2.13 2.51", "from_the_nearest_atom_with_the_most_spin_Å": 2.42, "neighbours": "7 O at 2.37 to 2.72 Å", "spin_on_each_atom": {"HSE06": 0.014, "DD-PBE0": 0.015, "r²SCAN": 0.016, "PBEsol": 0.019}, "spin_in_its_sphere_in_HSE06": {"s": 0.002, "p": 0.008, "d": 0.003, "f": 0.002}, "isotropic_a_MHz": {"HSE06": 61.6, "DD-PBE0": 61.6, "r²SCAN": 73.3, "PBEsol": 58.0}, "axial_b_MHz": {"HSE06": 21.0, "DD-PBE0": 21.1, "r²SCAN": 22.3, "PBEsol": 23.5}, "principal_values_in_HSE06_MHz": [104, 40.7, 40.4], "axis_of_b_in_HSE06": "-0.54 -0.31 0.78"}, {"nucleus": "¹³⁹La", "count": 2, "place_Å": "0.32 -2.02 2.46", "from_the_nearest_atom_with_the_most_spin_Å": 2.98, "neighbours": "8 O at 2.38 to 2.98 Å", "spin_on_each_atom": {"HSE06": -0.008, "DD-PBE0": -0.008, "r²SCAN": -0.008, "PBEsol": -0.007}, "spin_in_its_sphere_in_HSE06": {"p": -0.001, "d": -0.004, "f": -0.001}, "isotropic_a_MHz": {"HSE06": -18.3, "DD-PBE0": -17.6, "r²SCAN": -18.4, "PBEsol": -13.6}, "axial_b_MHz": {"HSE06": -1.32, "DD-PBE0": -1.27, "r²SCAN": -1.26, "PBEsol": -0.76}, "principal_values_in_HSE06_MHz": [-20.9, -17.4, -16.6], "axis_of_b_in_HSE06": "0.81 -0.30 0.50"}, {"nucleus": "¹³⁹La", "count": 2, "place_Å": "-1.68 -3.23 -0.58", "from_the_nearest_atom_with_the_most_spin_Å": 2.55, "neighbours": "7 O at 2.37 to 2.71 Å", "spin_on_each_atom": {"HSE06": -0.002, "DD-PBE0": -0.002, "r²SCAN": -0.002, "PBEsol": -0.001}, "spin_in_its_sphere_in_HSE06": {"d": -0.001}, "isotropic_a_MHz": {"HSE06": -11.4, "DD-PBE0": -11.1, "r²SCAN": -12.3, "PBEsol": -10.7}, "axial_b_MHz": {"HSE06": 1.16, "DD-PBE0": 1.16, "r²SCAN": 1.19, "PBEsol": 1.08}, "principal_values_in_HSE06_MHz": [-13.3, -11.8, -9.08], "axis_of_b_in_HSE06": "0.71 -0.09 -0.69"}, {"nucleus": "¹³⁹La", "count": 1, "place_Å": "2.28 1.30 2.50", "from_the_nearest_atom_with_the_most_spin_Å": 5.29, "neighbours": "7 O at 2.33 to 2.91 Å", "spin_on_each_atom": {"HSE06": 0.0, "DD-PBE0": 0.0, "r²SCAN": 0.0, "PBEsol": 0.0}, "isotropic_a_MHz": {"HSE06": -5.72, "DD-PBE0": -5.71, "r²SCAN": -5.99, "PBEsol": -4.79}, "axial_b_MHz": {"HSE06": 0.43, "DD-PBE0": 0.42, "r²SCAN": 0.44, "PBEsol": 0.32}, "principal_values_in_HSE06_MHz": [-6.24, -6.05, -4.86], "axis_of_b_in_HSE06": "0.53 0.30 0.79"}, {"nucleus": "¹³⁹La", "count": 1, "place_Å": "0.34 0.19 5.65", "from_the_nearest_atom_with_the_most_spin_Å": 5.51, "neighbours": "7 O at 2.28 to 2.78 Å", "spin_on_each_atom": {"HSE06": 0.001, "DD-PBE0": 0.001, "r²SCAN": 0.001, "PBEsol": 0.002}, "isotropic_a_MHz": {"HSE06": 4.0, "DD-PBE0": 4.23, "r²SCAN": 6.52, "PBEsol": 7.83}, "axial_b_MHz": {"HSE06": 0.58, "DD-PBE0": 0.6, "r²SCAN": 0.81, "PBEsol": 1.22}, "principal_values_in_HSE06_MHz": [5.16, 3.42, 3.42], "axis_of_b_in_HSE06": "-0.03 -0.02 1.00"}], "agreement_between_methods": {"about": "Each is against HSE06. The overlap is 1 − Σ|s − s′|/Σ(|s| + |s′|) over all atoms, and is 1 where their spins are the same. The counts and the mean are over the shells above that have a principal value of 5 MHz or more in HSE06, and the mean is of the changes' sizes, in the principal value whose axis lies nearest to that of HSE06's largest. DD-PBE0 has nearly HSE06's share of exact exchange in this host, so their agreement is little test.", "DD-PBE0": {"overlap_of_the_atoms'_spins": 1.0, "shells_with_the_same_sign_of_a": "8 of 8", "same_strongest_shell": true, "mean_change_in_the_largest_principal_value_percent": 3}, "r²SCAN": {"overlap_of_the_atoms'_spins": 0.97, "shells_with_the_same_sign_of_a": "8 of 8", "same_strongest_shell": true, "mean_change_in_the_largest_principal_value_percent": 14}, "PBEsol": {"overlap_of_the_atoms'_spins": 0.92, "shells_with_the_same_sign_of_a": "8 of 8", "same_strongest_shell": true, "mean_change_in_the_largest_principal_value_percent": 27}}, "host_crystal": {"space_group": "P-3m1", "primitive_cell_Å": ["3.9352 0.0000 0.0000", "-1.9676 3.4080 0.0000", "0.0000 0.0000 6.1270"], "supercell_matrix": [[2, 4, 0], [2, -2, 0], [-1, -2, -2]], "nearest_image_Å": 13.6}, "run_times": ["a rough start in PBEsol or PBEsol+U, an HSE06 relaxation, and the couplings in HSE06 and then in the three other methods, in VASP (121 atoms): 7,341 s on 16 vCPUs (Intel Xeon)."]}